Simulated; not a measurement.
{"series": "Ions by the loss of OMe from SiFₙ(OMe), in the gas", "what_changes": "the number of F ligands, n", "about": "These values are gathered from the members' own records, and the series may have further members that aren't given here. A pair of members is compared in the methods that have both. The methods disagree on it if two put it in opposite orders, each by more than any stated margin, and it's otherwise too close to tell if one is within that margin. Signs are counted likewise. A percentage is null where the mean size is within the margin. Agreement between methods doesn't show that they're right.", "quantities": [{"quantity": "the threshold at 0 K of dissociative attachment, with the electron on what is lost, in eV", "methods_and_checks": ["A threshold is the least energy that an electron has to bring for the parts at rest, with no barrier or resonance calculated, and a negative one means that the step gives out energy. Single points in PySCF, in a triple-zeta basis with diffuse functions (quadruple zeta for CCSD(T)), on ωB97X-D3(BJ) structures, with a shared spin–orbit shift and, unless the value is vertical, zero-point energy. A member may never have been made. Each ion has the lowest form that any start reached. Other isomers weren't searched for, and may lie lower. Thresholds of attachment aren't checked against measurements."], "members": [{"member": "e⁻ + Si(OMe) → Si + OCH3⁻", "ωB97M-V": 3.08, "PBE0-D3(BJ)": 3.0, "r²SCAN-D4": 2.98, "B2GP-PLYP-D3(BJ)": 3.04, "CCSD(T)": 3.0}, {"member": "e⁻ + SiF(OMe) → SiF + OCH3⁻", "ωB97M-V": 3.53, "PBE0-D3(BJ)": 3.36, "r²SCAN-D4": 3.35, "B2GP-PLYP-D3(BJ)": 3.47, "CCSD(T)": 3.48}, {"member": "e⁻ + SiF2(OMe) → SiF2 + OCH3⁻", "ωB97M-V": 1.15, "PBE0-D3(BJ)": 1.45, "r²SCAN-D4": 1.59, "B2GP-PLYP-D3(BJ)": 1.42, "CCSD(T)": 1.34}, {"member": "e⁻ + SiF3(OMe) → SiF3 + OCH3⁻", "ωB97M-V": 3.93, "PBE0-D3(BJ)": 3.71, "r²SCAN-D4": 3.66, "B2GP-PLYP-D3(BJ)": 3.87, "CCSD(T)": 3.94}], "agreement": {"margin": 0.05, "all methods": {"on_each_member's_sign": {"agree": 4, "disagree": 0}, "on_each_pair's_order": {"agree": 6, "disagree": 0}}, "PBE0-D3(BJ) against ωB97M-V": {"on_each_member's_sign": {"agree": 4, "disagree": 0}, "on_each_pair's_order": {"agree": 6, "disagree": 0}, "mean_difference": -0.0425, "mean_absolute_difference_as_percent_of_the_mean_size": 6.6, "mean_absolute_difference_in_changes_between_members_as_percent_of_their_mean_size": 18.8}, "r²SCAN-D4 against ωB97M-V": {"on_each_member's_sign": {"agree": 4, "disagree": 0}, "on_each_pair's_order": {"agree": 6, "disagree": 0}, "mean_difference": -0.0275, "mean_absolute_difference_as_percent_of_the_mean_size": 8.5, "mean_absolute_difference_in_changes_between_members_as_percent_of_their_mean_size": 25.1}, "B2GP-PLYP-D3(BJ) against ωB97M-V": {"on_each_member's_sign": {"agree": 4, "disagree": 0}, "on_each_pair's_order": {"agree": 6, "disagree": 0}, "mean_difference": 0.0275, "mean_absolute_difference_as_percent_of_the_mean_size": 3.7, "mean_absolute_difference_in_changes_between_members_as_percent_of_their_mean_size": 11.5}, "CCSD(T) against ωB97M-V": {"on_each_member's_sign": {"agree": 4, "disagree": 0}, "on_each_pair's_order": {"agree": 6, "disagree": 0}, "mean_difference": 0.0175, "mean_absolute_difference_as_percent_of_the_mean_size": 2.8, "mean_absolute_difference_in_changes_between_members_as_percent_of_their_mean_size": 9.9}}}, {"quantity": "the threshold at 0 K of dissociative ionisation, in eV", "methods_and_checks": ["A threshold is the least energy that an electron has to bring for the parts at rest, with no barrier or resonance calculated, and a negative one means that the step gives out energy. Single points in PySCF, in a triple-zeta basis with diffuse functions (quadruple zeta for CCSD(T)), on ωB97X-D3(BJ) structures, with a shared spin–orbit shift and, unless the value is vertical, zero-point energy. A member may never have been made. Each ion has the lowest form that any start reached. Other isomers weren't searched for, and may lie lower. The check that follows covers only the members that are marked as within it. On 16 measured thresholds of dissociative ionisation (of halomethanes, three hydrides and three carbonyls), ωB97M-V is off by a mean of 0.25 eV (2.1%), which passes the limit of 3% that was set beforehand, as do its trends."], "members": [{"member": "e⁻ + Si(OMe) → Si⁺ + OCH3 + 2 e⁻", "ωB97M-V": 12.44, "PBE0-D3(BJ)": 12.57, "r²SCAN-D4": 12.66, "B2GP-PLYP-D3(BJ)": 12.54, "CCSD(T)": 12.66}, {"member": "e⁻ + SiF(OMe) → SiF⁺ + OCH3 + 2 e⁻", "ωB97M-V": 12.16, "PBE0-D3(BJ)": 12.25, "r²SCAN-D4": 12.3, "B2GP-PLYP-D3(BJ)": 12.3, "CCSD(T)": 12.38}, {"member": "e⁻ + SiF2(OMe) → SiF2⁺ + OCH3 + 2 e⁻", "ωB97M-V": 13.4, "PBE0-D3(BJ)": 13.44, "r²SCAN-D4": 13.42, "B2GP-PLYP-D3(BJ)": 13.55, "CCSD(T)": 13.65}, {"member": "e⁻ + SiF3(OMe) → SiF3⁺ + OCH3 + 2 e⁻", "ωB97M-V": 14.39, "PBE0-D3(BJ)": 14.32, "r²SCAN-D4": 14.29, "B2GP-PLYP-D3(BJ)": 14.48, "CCSD(T)": 14.56}], "agreement": {"margin": 0.05, "all methods": {"on_each_member's_sign": {"agree": 4, "disagree": 0}, "on_each_pair's_order": {"agree": 6, "disagree": 0}}, "PBE0-D3(BJ) against ωB97M-V": {"on_each_member's_sign": {"agree": 4, "disagree": 0}, "on_each_pair's_order": {"agree": 6, "disagree": 0}, "mean_difference": 0.0475, "mean_absolute_difference_as_percent_of_the_mean_size": 0.6, "mean_absolute_difference_in_changes_between_members_as_percent_of_their_mean_size": 8.5}, "r²SCAN-D4 against ωB97M-V": {"on_each_member's_sign": {"agree": 4, "disagree": 0}, "on_each_pair's_order": {"agree": 6, "disagree": 0}, "mean_difference": 0.07, "mean_absolute_difference_as_percent_of_the_mean_size": 0.9, "mean_absolute_difference_in_changes_between_members_as_percent_of_their_mean_size": 14.1}, "B2GP-PLYP-D3(BJ) against ωB97M-V": {"on_each_member's_sign": {"agree": 4, "disagree": 0}, "on_each_pair's_order": {"agree": 6, "disagree": 0}, "mean_difference": 0.12, "mean_absolute_difference_as_percent_of_the_mean_size": 0.9, "mean_absolute_difference_in_changes_between_members_as_percent_of_their_mean_size": 2.9}, "CCSD(T) against ωB97M-V": {"on_each_member's_sign": {"agree": 4, "disagree": 0}, "on_each_pair's_order": {"agree": 6, "disagree": 0}, "mean_difference": 0.215, "mean_absolute_difference_as_percent_of_the_mean_size": 1.6, "mean_absolute_difference_in_changes_between_members_as_percent_of_their_mean_size": 3.1}}}, {"quantity": "the threshold at 0 K of dissociative attachment, with the electron on what remains, in eV", "methods_and_checks": ["A threshold is the least energy that an electron has to bring for the parts at rest, with no barrier or resonance calculated, and a negative one means that the step gives out energy. Single points in PySCF, in a triple-zeta basis with diffuse functions (quadruple zeta for CCSD(T)), on ωB97X-D3(BJ) structures, with a shared spin–orbit shift and, unless the value is vertical, zero-point energy. A member may never have been made. Each ion has the lowest form that any start reached. Other isomers weren't searched for, and may lie lower. Thresholds of attachment aren't checked against measurements."], "members": [{"member": "e⁻ + Si(OMe) → Si⁻ + OCH3", "ωB97M-V": 3.26, "PBE0-D3(BJ)": 2.93, "r²SCAN-D4": 2.84, "B2GP-PLYP-D3(BJ)": 3.29, "CCSD(T)": 3.14}, {"member": "e⁻ + SiF(OMe) → SiF⁻ + OCH3", "ωB97M-V": 4.25, "PBE0-D3(BJ)": 3.78, "r²SCAN-D4": 3.71, "B2GP-PLYP-D3(BJ)": 4.2, "CCSD(T)": 4.19}, {"member": "e⁻ + SiF2(OMe) → SiF2⁻ + OCH3", "ωB97M-V": 2.41, "PBE0-D3(BJ)": 2.38, "r²SCAN-D4": 2.47, "B2GP-PLYP-D3(BJ)": 2.65, "CCSD(T)": 2.63}, {"member": "e⁻ + SiF3(OMe) → SiF3⁻ + OCH3", "ωB97M-V": 2.84, "PBE0-D3(BJ)": 2.79, "r²SCAN-D4": 2.88, "B2GP-PLYP-D3(BJ)": 3.07, "CCSD(T)": 3.1}], "agreement": {"margin": 0.05, "all methods": {"on_each_member's_sign": {"agree": 4, "disagree": 0}, "on_each_pair's_order": {"agree": 5, "disagree": 0, "too_close_to_tell": 1}}, "PBE0-D3(BJ) against ωB97M-V": {"on_each_member's_sign": {"agree": 4, "disagree": 0}, "on_each_pair's_order": {"agree": 6, "disagree": 0}, "mean_difference": -0.22, "mean_absolute_difference_as_percent_of_the_mean_size": 6.9, "mean_absolute_difference_in_changes_between_members_as_percent_of_their_mean_size": 26.9}, "r²SCAN-D4 against ωB97M-V": {"on_each_member's_sign": {"agree": 4, "disagree": 0}, "on_each_pair's_order": {"agree": 5, "disagree": 0, "too_close_to_tell": 1}, "mean_difference": -0.215, "mean_absolute_difference_as_percent_of_the_mean_size": 8.3, "mean_absolute_difference_in_changes_between_members_as_percent_of_their_mean_size": 38.0}, "B2GP-PLYP-D3(BJ) against ωB97M-V": {"on_each_member's_sign": {"agree": 4, "disagree": 0}, "on_each_pair's_order": {"agree": 6, "disagree": 0}, "mean_difference": 0.113, "mean_absolute_difference_as_percent_of_the_mean_size": 4.3, "mean_absolute_difference_in_changes_between_members_as_percent_of_their_mean_size": 18.0}, "CCSD(T) against ωB97M-V": {"on_each_member's_sign": {"agree": 4, "disagree": 0}, "on_each_pair's_order": {"agree": 5, "disagree": 0, "too_close_to_tell": 1}, "mean_difference": 0.075, "mean_absolute_difference_as_percent_of_the_mean_size": 5.2, "mean_absolute_difference_in_changes_between_members_as_percent_of_their_mean_size": 23.9}}}]}